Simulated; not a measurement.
{"series": "The ions of MoCp₂₋ₙ(allyl)ₙ, in the gas", "what_changes": "the number of Cp ligands that allyl replaces, n", "about": "These values are gathered from the members' own records, and the series may have further members that aren't given here. A pair of members is compared in the methods that have both. The methods disagree on it if two put it in opposite orders, each by more than any stated margin, and it's otherwise too close to tell if one is within that margin. Signs are counted likewise. A percentage is null where the mean size is within the margin. Agreement between methods doesn't show that they're right.", "quantities": [{"quantity": "the vertical ionisation energy, in eV", "methods_and_checks": ["Single points in PySCF, in a triple-zeta basis with diffuse functions (quadruple zeta for CCSD(T)), on ωB97X-D3(BJ) structures, with a shared spin–orbit shift and, unless the value is vertical, zero-point energy. A member may never have been made. The check that follows covers only the members that are marked as within it. On 24 measured vertical ionisation energies of transition metals' compounds (d⁰ and d¹⁰ halides and oxides, metallocenes and two carbonyls), ωB97M-V is off by a mean of 0.22 eV (2.3%), which passes the limit of 5% that was set beforehand, as do its trends."], "members": [{"member": "MoCp2", "note": "It's within the check.", "ωB97M-V": 5.93, "PBE0-D3(BJ)": 5.87, "r²SCAN-D4": 5.92, "B2GP-PLYP-D3(BJ)": 5.98}, {"member": "MoCp(allyl)", "note": "The methods disagree on the spin of MoCp(allyl): the singlet is lower in B2GP-PLYP-D3(BJ), by up to 0.10 eV. The relaxed MoCp(allyl) is taken as the triplet in every method.", "ωB97M-V": 6.55, "PBE0-D3(BJ)": 6.51, "r²SCAN-D4": 6.44, "B2GP-PLYP-D3(BJ)": 6.43}, {"member": "Mo(allyl)2", "note": "The quintet of Mo(allyl)2 lies too close to its triplet to be sure of its spin.", "ωB97M-V": 6.7, "PBE0-D3(BJ)": 6.73, "r²SCAN-D4": 6.78, "B2GP-PLYP-D3(BJ)": 6.89, "CCSD(T)": 6.84}], "agreement": {"margin": 0.05, "all methods": {"on_each_member's_sign": {"agree": 3, "disagree": 0}, "on_each_pair's_order": {"agree": 3, "disagree": 0}}, "PBE0-D3(BJ) against ωB97M-V": {"on_each_member's_sign": {"agree": 3, "disagree": 0}, "on_each_pair's_order": {"agree": 3, "disagree": 0}, "mean_difference": -0.0233, "mean_absolute_difference_as_percent_of_the_mean_size": 0.7, "mean_absolute_difference_in_changes_between_members_as_percent_of_their_mean_size": 11.7}, "r²SCAN-D4 against ωB97M-V": {"on_each_member's_sign": {"agree": 3, "disagree": 0}, "on_each_pair's_order": {"agree": 3, "disagree": 0}, "mean_difference": -0.0133, "mean_absolute_difference_as_percent_of_the_mean_size": 1.0, "mean_absolute_difference_in_changes_between_members_as_percent_of_their_mean_size": 24.7}, "B2GP-PLYP-D3(BJ) against ωB97M-V": {"on_each_member's_sign": {"agree": 3, "disagree": 0}, "on_each_pair's_order": {"agree": 3, "disagree": 0}, "mean_difference": 0.04, "mean_absolute_difference_as_percent_of_the_mean_size": 1.9, "mean_absolute_difference_in_changes_between_members_as_percent_of_their_mean_size": 40.3}}}, {"quantity": "the adiabatic ionisation energy, in eV", "methods_and_checks": ["Single points in PySCF, in a triple-zeta basis with diffuse functions (quadruple zeta for CCSD(T)), on ωB97X-D3(BJ) structures, with a shared spin–orbit shift and, unless the value is vertical, zero-point energy. A member may never have been made. Each ion has the lowest form that any start reached. Other isomers weren't searched for, and may lie lower. The check that follows covers only the members that are marked as within it. On 23 measured adiabatic ionisation energies of transition metals' compounds (small oxides, carbonyls, Cp compounds and three monofluorides), ωB97M-V is off by a mean of 0.22 eV (2.9%), which passes the limit of 5% that was set beforehand, as do its trends."], "members": [{"member": "MoCp2", "note": "It's within the check.", "ωB97M-V": 5.86, "PBE0-D3(BJ)": 5.81, "r²SCAN-D4": 5.84, "B2GP-PLYP-D3(BJ)": 5.9}, {"member": "MoCp(allyl)", "note": "The methods disagree on the spin of MoCp(allyl): the singlet is lower in B2GP-PLYP-D3(BJ), by up to 0.10 eV. The relaxed MoCp(allyl) is taken as the triplet in every method. The methods disagree on the spin of MoCp(allyl)⁺: the doublet is lower in B2GP-PLYP-D3(BJ), by up to 0.11 eV. The relaxed MoCp(allyl)⁺ is taken as the quartet in every method.", "ωB97M-V": 6.04, "PBE0-D3(BJ)": 5.94, "r²SCAN-D4": 5.91, "B2GP-PLYP-D3(BJ)": 6.06}, {"member": "Mo(allyl)2", "note": "The quintet of Mo(allyl)2 lies too close to its triplet to be sure of its spin.", "ωB97M-V": 6.17, "PBE0-D3(BJ)": 6.23, "r²SCAN-D4": 6.24, "B2GP-PLYP-D3(BJ)": 6.35, "CCSD(T)": 6.32}], "agreement": {"margin": 0.05, "all methods": {"on_each_member's_sign": {"agree": 3, "disagree": 0}, "on_each_pair's_order": {"agree": 3, "disagree": 0}}, "PBE0-D3(BJ) against ωB97M-V": {"on_each_member's_sign": {"agree": 3, "disagree": 0}, "on_each_pair's_order": {"agree": 3, "disagree": 0}, "mean_difference": -0.03, "mean_absolute_difference_as_percent_of_the_mean_size": 1.2, "mean_absolute_difference_in_changes_between_members_as_percent_of_their_mean_size": 51.6}, "r²SCAN-D4 against ωB97M-V": {"on_each_member's_sign": {"agree": 3, "disagree": 0}, "on_each_pair's_order": {"agree": 3, "disagree": 0}, "mean_difference": -0.0267, "mean_absolute_difference_as_percent_of_the_mean_size": 1.2, "mean_absolute_difference_in_changes_between_members_as_percent_of_their_mean_size": 64.5}, "B2GP-PLYP-D3(BJ) against ωB97M-V": {"on_each_member's_sign": {"agree": 3, "disagree": 0}, "on_each_pair's_order": {"agree": 3, "disagree": 0}, "mean_difference": 0.08, "mean_absolute_difference_as_percent_of_the_mean_size": 1.3, "mean_absolute_difference_in_changes_between_members_as_percent_of_their_mean_size": 51.6}}}, {"quantity": "the adiabatic electron affinity, in eV", "methods_and_checks": ["Single points in PySCF, in a triple-zeta basis with diffuse functions (quadruple zeta for CCSD(T)), on ωB97X-D3(BJ) structures, with a shared spin–orbit shift and, unless the value is vertical, zero-point energy. A member may never have been made. Each ion has the lowest form that any start reached. Other isomers weren't searched for, and may lie lower. The check that follows covers only the members that are marked as within it. On 36 measured adiabatic electron affinities of transition metals' compounds (mostly oxides and carbonyls, with only two halides), ωB97M-V is off by a mean of 0.20 eV (9.8%), which passes the limit of 12% that was set beforehand, as do its trends."], "members": [{"member": "MoCp2", "note": "It's within the check.", "ωB97M-V": 0.45, "PBE0-D3(BJ)": 0.49, "r²SCAN-D4": 0.5, "B2GP-PLYP-D3(BJ)": 0.76}, {"member": "MoCp(allyl)", "note": "The methods disagree on the spin of MoCp(allyl): the singlet is lower in B2GP-PLYP-D3(BJ), by up to 0.10 eV. The relaxed MoCp(allyl) is taken as the triplet in every method. The quartet of MoCp(allyl)⁻ lies too close to its doublet to be sure of its spin.", "ωB97M-V": 0.68, "PBE0-D3(BJ)": 0.73, "r²SCAN-D4": 0.84, "B2GP-PLYP-D3(BJ)": 0.95}, {"member": "Mo(allyl)2", "note": "The methods disagree on the spin of Mo(allyl)2⁻: the doublet is lower in B2GP-PLYP-D3(BJ), by up to 0.05 eV. The relaxed Mo(allyl)2⁻ is taken as the quartet in every method. The quintet of Mo(allyl)2 lies too close to its triplet to be sure of its spin.", "ωB97M-V": 0.84, "PBE0-D3(BJ)": 0.78, "r²SCAN-D4": 0.76, "B2GP-PLYP-D3(BJ)": 0.75, "CCSD(T)": 0.84}], "agreement": {"margin": 0.05, "all methods": {"on_each_member's_sign": {"agree": 3, "disagree": 0}, "on_each_pair's_order": {"agree": 1, "disagree": 1, "too_close_to_tell": 1}}, "PBE0-D3(BJ) against ωB97M-V": {"on_each_member's_sign": {"agree": 3, "disagree": 0}, "on_each_pair's_order": {"agree": 2, "disagree": 0, "too_close_to_tell": 1}, "mean_difference": 0.01, "mean_absolute_difference_as_percent_of_the_mean_size": 7.6, "mean_absolute_difference_in_changes_between_members_as_percent_of_their_mean_size": 28.2}, "r²SCAN-D4 against ωB97M-V": {"on_each_member's_sign": {"agree": 3, "disagree": 0}, "on_each_pair's_order": {"agree": 2, "disagree": 1}, "mean_difference": 0.0433, "mean_absolute_difference_as_percent_of_the_mean_size": 14.7, "mean_absolute_difference_in_changes_between_members_as_percent_of_their_mean_size": 61.5}, "B2GP-PLYP-D3(BJ) against ωB97M-V": {"on_each_member's_sign": {"agree": 3, "disagree": 0}, "on_each_pair's_order": {"agree": 1, "disagree": 1, "too_close_to_tell": 1}, "mean_difference": 0.163, "mean_absolute_difference_as_percent_of_the_mean_size": 34.0, "mean_absolute_difference_in_changes_between_members_as_percent_of_their_mean_size": 102.6}}}, {"quantity": "the peak of the total cross section for ionisation by electrons, in Å²", "methods_and_checks": ["The binary-encounter-Bethe (BEB) model, on PySCF's Hartree–Fock orbitals with its threshold moved to DFT's ionisation energy, or on G₀W₀'s levels from ωB97X-D3(BJ). Both have core potentials beyond Ne. On 1 measured peak cross section of a transition metal's compound, BEB on Hartree–Fock's levels is off by 0.30 Å² (2.0%), but that is too few to judge."], "members": [{"member": "MoCp2", "BEB on Hartree–Fock's levels": 27.6, "BEB on G₀W₀'s levels": 32.4}, {"member": "MoCp(allyl)", "note": "The methods disagree on the spin of MoCp(allyl): the singlet is lower in B2GP-PLYP-D3(BJ), by up to 0.10 eV. The relaxed MoCp(allyl) is taken as the triplet in every method.", "BEB on Hartree–Fock's levels": 24.3, "BEB on G₀W₀'s levels": 28.3}, {"member": "Mo(allyl)2", "note": "The quintet of Mo(allyl)2 lies too close to its triplet to be sure of its spin.", "BEB on Hartree–Fock's levels": 21.1, "BEB on G₀W₀'s levels": 24.7}], "agreement": {"BEB on G₀W₀'s levels against BEB on Hartree–Fock's levels": {"on_each_member's_sign": {"agree": 3, "disagree": 0}, "on_each_pair's_order": {"agree": 3, "disagree": 0}, "mean_difference": 4.13, "mean_absolute_difference_as_percent_of_the_mean_size": 17.0, "mean_absolute_difference_in_changes_between_members_as_percent_of_their_mean_size": 18.5}}}, {"quantity": "the mean static electronic polarisability, in Å³", "methods_and_checks": ["ωB97M-V without its VV10 term, in PySCF, with all electrons in x2c-TZVPPall and diffuse functions. The polarisability is the electronic part alone, from the dipole in small static fields. The check that follows covers only the members that are marked as within it. On 16 measured polarisabilities (of hydrides, halides, three metallocenes and OsO4), ωB97M-V is off by a mean of 0.31 Å³ (3.6%), which passes the limit of 6% that was set beforehand, as do its trends."], "members": [{"member": "MoCp2", "ωB97M-V": 20.5}, {"member": "MoCp(allyl)", "note": "The methods disagree on the spin of MoCp(allyl): the singlet is lower in B2GP-PLYP-D3(BJ), by up to 0.10 eV. The relaxed MoCp(allyl) is taken as the triplet in every method.", "ωB97M-V": 19.1}, {"member": "Mo(allyl)2", "note": "The quintet of Mo(allyl)2 lies too close to its triplet to be sure of its spin.", "ωB97M-V": 18.0}]}]}